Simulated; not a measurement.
{"formula": "Nb2VSi2", "space_group": "P4/mbm", "property": "electric field gradients and quadrupole couplings", "method": {"name": "r²SCAN", "program": "dft", "known_error": "In our tests on 74 crystals, none a known magnet or with a U, 83 quadrupole couplings lay typically 10% from the measured ones, but small ones can be far off, and in four salts with nearly degenerate d orbitals Fe's Mössbauer splittings were mostly 1.6 to 3 times too large."}, "notes": ["The gradients are for atoms at rest. Vzz is the tensor's principal value of largest size. A coupling is the size of eQVzz/h, for the isotope's tabulated quadrupole moment Q (Stone, IAEA, INDC(NDS)-0833, 2021).", "The gradients are those of the magnetic state, whose order, uneven filling of the orbitals or slight distortion can give a site a gradient or an asymmetry that the structure's symmetry forbids. Where it makes a site's atoms differ, the largest is given. An NQR line leaves out the hyperfine field of that order, which would split it.", "The remaining notes are on the crystal's structure and ground state.", "A non-collinear magnetic order, of which none was calculated, may be lower.", "r²SCAN can give a metal moments that are too large, or that the real one lacks, and can choose the wrong order."], "caution": "Some of these results are doubtful; see the notes after them.", "structure": {"cell": {"a": 6.536, "c": 3.522}, "sites": [["Nb", "4g", 0.1719, 0.6719, 0], ["V", "2b", 0, 0, 0.5], ["Si", "4h", 0.3706, 0.8706, 0.5]], "relaxed_in": "r²SCAN", "starting_structure": "a calculated one from the Alexandria database"}, "values": {"sites": {"Nb": {"Vzz_1e21_V_per_m2": 1.58, "asymmetry": 0.07, "Vzz_axis": "along c", "isotope": "93Nb", "quadrupole_coupling_size_MHz": 12.2, "highest_NQR_line_MHz": 2.04}, "V": {"Vzz_1e21_V_per_m2": 1.07, "asymmetry": 0.0, "isotope": "51V", "quadrupole_coupling_size_MHz": 1.35, "highest_NQR_line_MHz": 0.289}, "Si": {"Vzz_1e21_V_per_m2": 1.43, "asymmetry": 0.04}}}, "ground_state": {"method": "r²SCAN", "program": "dft", "energy_above_hull_meV_per_atom": 27, "magnetic_order": "ferromagnetic"}, "notes_on_the_results": {"notes": ["By Löwdin's projections, Nb's d orbitals hold 4.57 electrons, and dxy + dx²−y² − (dxz + dyz)/2 − dz² is −0.02, with z along the axis of Vzz. These counts move charge from anions to cations, so they compare only between sites with like neighbours, and to about 0.03 electron. A positive imbalance makes Vzz more positive, but uneven p orbitals, which aren't counted, often outweigh it.", "At V and Si, a coarser mesh of k-points may change the gradient by up to a quarter, or by 0.04 × 10²¹ V/m² where it is small."]}, "run_times": {"this_property": ["r²SCAN single point with electric field gradients, 2 runs (10 atoms, spin-polarised): 29 s (1,176 k-points) and 52 s (2,592 k-points) on 16 vCPUs (AMD EPYC).", "r²SCAN single point (10 atoms, 576 k-points, spin-polarised): 59 s on 4 vCPUs (AMD EPYC).", "Together these used 26 vCPU-minutes."]}}